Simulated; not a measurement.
{"formula": "Ca3SiO", "space_group": "Imma", "property": "phonon spectrum", "method": {"name": "harmonic phonons by finite displacements in r²SCAN", "program": "Our DFT code for the forces and phonopy 4.13 for the dynamical matrices, with our own scripts for the force constants, their interpolation and the sums", "known_error": "In our tests of r²SCAN, 11 of 136 crystals with a measured structure had an imaginary mode, and in 7 crystals whose lowest mode was at 20i to 73i cm⁻¹, VASP's lay within 9 cm⁻¹ of it. Those tests had phonopy's usual interpolation, and not this one, which hasn't been tested against measurement. It's least sure for the softest sound waves, which it can make too stiff or too soft, above all in layers, chains or molecules."}, "notes": ["The force constants are from frozen waves at 5 distinct wavevectors, on a superlattice that is at least 13 Å across.", "The LO–TO splitting is from Born charges and ε∞ found by perturbation theory in our DFT code with r²SCAN.", "The optical frequencies at Γ are without the shift of the longitudinal modes.", "The zone's boundary is listed only where a wave doubles the cell.", "A negative frequency is an imaginary one.", "Wavevectors q are in the reciprocal axes of the conventional cell. After ≡ comes the shortest equivalent one.", "The remaining notes are on the crystal's structure and ground state.", "A measured crystal that otherwise matches it is reported with a distortion to a lower symmetry, which the calculated one lacks."], "caution": "Some of these results are doubtful; see the notes after them.", "structure": {"cell": {"a": 6.636, "b": 9.387, "c": 6.659}, "sites": [["Ca", "4e", 0, 0.25, 0.0361], ["Ca", "8g", 0.25, 0.5184, 0.25], ["Si", "4e", 0, 0.25, 0.501], ["O", "4a", 0, 0, 0]], "relaxed_in": "r²SCAN", "starting_structure": "a calculated one from the Materials Project"}, "values": {"has_imaginary_modes": true, "most_imaginary_frequency_cm-1": -15, "most_imaginary_at": "q = (0, 0, 1) ≡ (0, 1, 0)", "highest_frequency_cm-1": 434, "optical_frequencies_at_gamma_cm-1": [13, 21, 57, 134, 140, 147, 167, 171, 187, 196, 198, 201, 201, 211, 220, 222, 225, 266, 268, 270, 343, 345, 345, 369, 390, 392, 393], "highest_longitudinal_frequency_at_gamma_cm-1": 396, "frequencies_at_zone_boundary_cm-1": {"q = (0, 0, 1) ≡ (0, 1, 0)": [-15, 94, 103, 137, 147, 148, 150, 151, 152, 159, 172, 176, 185, 192, 202, 202, 215, 216, 221, 247, 252, 253, 289, 339, 343, 347, 347, 389, 390, 433], "q = (1/2, 0, 1/2)": [32, 97, 98, 131, 142, 144, 150, 150, 151, 153, 181, 182, 183, 192, 202, 202, 214, 215, 220, 250, 252, 254, 291, 337, 345, 345, 347, 387, 389, 434], "q = (0, 1/2, 1/2)": [72, 74, 88, 90, 99, 100, 171, 172, 172, 174, 175, 176, 185, 189, 194, 205, 229, 233, 233, 236, 239, 241, 309, 309, 365, 367, 367, 367, 398, 399], "q = (1/2, 1/2, 0)": [76, 76, 88, 88, 108, 108, 173, 173, 176, 176, 178, 178, 189, 189, 205, 205, 221, 221, 235, 235, 239, 239, 308, 308, 366, 366, 368, 368, 398, 398]}, "dispersion_cm-1": {"(ζ, 0, 0)": {"ζ = 0": [0, 0, 0, 13, 21, 57, 134, 140, 147, 171, 187, 196, 198, 201, 201, 211, 220, 222, 225, 227, 268, 269, 270, 343, 345, 369, 384, 390, 392, 393], "ζ = 1/2*": [79, 86, 89, 92, 100, 132, 132, 141, 172, 179, 181, 189, 198, 198, 200, 210, 225, 225, 227, 227, 245, 248, 296, 317, 344, 363, 373, 386, 397, 399], "ζ = 1": [-15, 94, 103, 137, 147, 148, 150, 151, 152, 159, 172, 176, 185, 192, 202, 202, 215, 216, 221, 247, 252, 253, 289, 339, 343, 347, 347, 389, 390, 433]}, "(0, ζ, 0)": {"ζ = 0": [0, 0, 0, 13, 21, 57, 134, 140, 147, 167, 187, 196, 198, 201, 201, 211, 220, 222, 225, 227, 266, 270, 271, 345, 345, 369, 379, 390, 392, 396], "ζ = 1/2*": [-12, 69, 72, 80, 93, 117, 140, 141, 146, 172, 190, 191, 194, 202, 204, 207, 213, 214, 237, 237, 257, 261, 279, 339, 346, 347, 378, 390, 390, 408], "ζ = 1": [-15, 94, 103, 137, 147, 148, 150, 151, 152, 159, 172, 176, 185, 192, 202, 202, 215, 216, 221, 247, 252, 253, 289, 339, 343, 347, 347, 389, 390, 433]}, "(0, 0, ζ)": {"ζ = 0": [0, 0, 0, 13, 21, 57, 134, 140, 148, 167, 171, 196, 198, 201, 201, 211, 220, 222, 225, 238, 266, 268, 275, 343, 345, 369, 381, 392, 393, 394], "ζ = 1/2*": [71, 86, 86, 90, 96, 123, 133, 145, 158, 181, 182, 186, 189, 199, 202, 210, 223, 225, 228, 241, 243, 249, 299, 318, 345, 362, 372, 386, 396, 402], "ζ = 1": [-15, 94, 103, 137, 147, 148, 150, 151, 152, 159, 172, 176, 185, 192, 202, 202, 215, 216, 221, 247, 252, 253, 289, 339, 343, 347, 347, 389, 390, 433]}}, "density_of_states": {"bin_width_cm-1": 25, "percent_of_modes": [0, 1, 4, 7, 6, 7, 7, 15, 12, 11, 3, 3, 3, 5, 6, 7, 3, 0], "percent_imaginary": "<0.1"}, "mean_frequency_cm-1": null, "zero_point_energy_meV_per_atom": null, "vibrational_entropy_J_per_K_mol_atoms": null, "isochoric_heat_capacity_J_per_K_mol_atoms": null}, "ground_state": {"method": "r²SCAN", "program": "our DFT code", "energy_above_hull_meV_per_atom": 0, "magnetic_order": "none"}, "notes_on_the_results": {"notes": ["For the interpolation, each force constant, apart from the dipoles' part, which is summed by Ewald's method, is shared among its pair's periodic images, with weights that fall as the seventh power of their distance, and the shares are then adjusted to meet Born and Huang's conditions of rotational invariance and zero stress. That leaves the modes at the superlattice's own wavevectors as they were calculated.", "There are imaginary modes at 1 of the 5 wavevectors that were calculated. The lowest calculated mode is 15i cm⁻¹ at the zone-boundary point q = (0, 0, 1) ≡ (0, 1, 0). It has 97% of its kinetic energy on Ca. Ca moves furthest. So the crystal would probably distort at 0 K, unless zero-point motion prevents it. Heat can make such a structure stable, which harmonic phonons can't show.", "The sums over the modes don't count as values, since they need every mode to be real. With every imaginary mode taken as a real one of the same size, the sums over the zone give a mean frequency of 221 cm⁻¹, a zero-point energy of 41.1 meV per atom, and at 298 K an entropy of 27.7 and a heat capacity of 22.4 J/(K·mol of atoms).", "The dispersion's lines are in the reciprocal axes of the conventional cell, and run from Γ up to the wave that doubles the primitive cell. A point with * is interpolated, which is least sure for the lowest branches, and can make a real mode imaginary, or an imaginary one real. At ζ = 0 the longitudinal modes have their shift for that direction.", "The remaining notes are on the crystal's structure and ground state.", "In r²SCAN, a gap as narrow as this crystal's is often half the real one, or less."]}, "run_times": {"this_property": ["Our DFT code, r²SCAN single point (10 atoms, 384 k-points): 19 s on 4 vCPUs (AMD EPYC).", "Our DFT code, r²SCAN single point, 45 runs: from 11 s (10 atoms, 384 k-points) to 47 s (20 atoms, 192 k-points) on 16 vCPUs, summing to 25 min.", "Our DFT code, r²SCAN DFPT permittivity and Born charges with their ground state (10 atoms, 192 k-points, 2,592-point k-mesh for the density and further k-points of its own for the field's response): 2.2 min on 16 vCPUs (AMD EPYC).", "phonopy, phonon spectrum and thermal properties from given force constants (10 atoms): 3 s on 4 vCPUs (Intel Xeon).", "phonopy, phonon spectrum and thermal properties from given force constants (10 atoms): 16 s on 1 vCPU (Intel Xeon).", "phonopy, phonon density of states from given force constants (10 atoms): 6 s on 1 vCPU (Intel Xeon).", "phonopy, phonon dispersion from given force constants (10 atoms): 1 s on 1 vCPU (Intel Xeon).", "Together these used 7.3 vCPU-hours."]}}